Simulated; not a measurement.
{"formula": "MoS2", "space_group": "R3m", "property": "doping limits", "method": {"name": "r²SCAN+rVV10 supercells of the charged native defects, at one k-point, corrected for their size, and set against HSE06's band edges", "program": "VASP 6.6.1, with our DFT code for the band edges and the permittivity, and pydefect 0.10.1 for the correction", "known_error": "Where two crystals' limits differed by 0.75 eV or more, the one with the lower value had reached the higher measured carrier density in 26 of 26 p-type pairs, mostly against three oxides, and 36 of 47 n-type ones, and in wide gaps the limits can be too hopeful by 0.7 eV or more."}, "notes": ["The limits are from vacancies of Mo and S; interstitial Mo and S; the antisites S on Mo and Mo on S. Net charges are in brackets, with any spin. With its electrons paired, each is taken at its usual charges, or, if it has none, at growing charges of both signs, up to one that is too great for it, and beyond 4 only as far as its ions' full charges lead. Unpaired electrons are tried where one of those states has a level for them. A listed state needn't be the defect's stable one anywhere in the gap, and at a high charge may include carriers that the host traps beside it. The supercell has 48 atoms, and its images lie 9.6 Å apart. There, at one mean-value k-point, away from Γ, VASP relaxed 85 defect structures with PBEsol, and then, with r²SCAN+rVV10, each defect's best at each charge that it held. A relaxation stops, often at its first step in the second functional, once it is predicted to gain under 4 meV more in the first or 8 meV in the second, and that gain is counted. One that runs out of steps may have up to 50 meV left. The size correction (after Kumagai and Oba) uses a static permittivity of 5.9 to 15.0 by axis.", "A limit is the Fermi level at which the first of these native defects costs nothing, and says nothing of whether a dopant dissolves or is shallow."], "caution": "The crystal's structure or ground state is in some doubt; see the notes after the results.", "values": {"host_band_gap_eV": 1.42, "p_type_limit_above_valence_band_eV": -1.49, "n_type_limit_below_conduction_band_eV": -0.86, "growth_for_these_limits": "the best for each doping"}, "structure": {"cell": {"a": 3.175, "c": 18.582}, "sites": [["Mo", "3a", 0, 0, 0], ["S", "3a", 0, 0, 0.2497], ["S", "3a", 0, 0, 0.417]], "relaxed_in": "r²SCAN+rVV10", "starting_structure": "a measured one from the Crystallography Open Database"}, "ground_state": {"method": "r²SCAN+rVV10", "program": "our DFT code", "energy_above_hull_meV_per_atom": 0, "magnetic_order": "none"}, "notes_on_the_results": {"notes": ["Aligned by the mean electrostatic potential, HSE06's valence-band top lies 0.28 eV below r²SCAN+rVV10's, and its conduction-band bottom 0.10 eV above r²SCAN+rVV10's, whose gap is 1.04 eV with the supercell's settings. The chemical potentials are bounded by the crystal's competing phases, calculated in our DFT code with r²SCAN+rVV10 at 0 K. Any lower form of its own formula is ignored.", "With r²SCAN+rVV10, VASP also ran the donors that would pin first in a larger supercell, of 96 atoms whose images lie 12.7 Å apart, but for interstitial Mo (4+, spin 1), a carrier that was held in the first cell didn't stay localised there. So they all keep the first cell's energies, of which that state's is less sure than usual. With r²SCAN+rVV10, VASP also ran the acceptors that would pin first in a larger supercell, of 96 atoms whose images lie 12.7 Å apart, but for the Mo vacancy (5−, spin 1/2), a carrier that was held in the first cell didn't stay localised there. So they all keep the first cell's energies, of which that state's is less sure than usual.", "p-type limit: −1.49 eV, counted from the valence-band top into the gap, and so inside the band. Only with the Fermi level there would interstitial Mo (4+, spin 1) cost nothing. This is in the growth that favours p-type doping most, with chemical potentials, counted from the elements at 0 K, of −2.97 eV for Mo and 0.00 eV for S, in equilibrium with elemental S.", "In that growth, with the Fermi level at the valence-band top, the formation energies, in the order in which the donors would pin it, are 5.97 eV for interstitial Mo (4+, spin 1), 4.95 eV for interstitial Mo (3+, spin 3/2), 4.68 eV for S on Mo (2+), 4.79 eV for interstitial Mo (2+), 9.28 eV for Mo on S (3+, spin 3/2), 3.59 eV for S on Mo (+, spin 1/2), 7.65 eV for Mo on S (2+), 5.09 eV for interstitial Mo (+, spin 1/2) and 7.19 eV for Mo on S (+, spin 1/2). Where a defect costs more at a greater charge, by these energies it never takes that charge with the Fermi level in the gap. Interstitial Mo (4+, spin 1) has 6 S at 2.39 to 2.47 Å.", "n-type limit: −0.86 eV, counted from the conduction-band bottom into the gap, and so inside the band. Only with the Fermi level there would the S vacancy (3−, spin 1/2) and the Mo vacancy (5−, spin 1/2) cost nothing. This is in the growth that favours n-type doping most, with chemical potentials, counted from the elements at 0 K, of −2.00 eV for Mo and −0.49 eV for S.", "In that growth, with the Fermi level at the conduction-band bottom, the formation energies, in the order in which the acceptors would pin it, are 2.59 eV for the S vacancy (3−, spin 1/2), 4.31 eV for the Mo vacancy (5−, spin 1/2), 3.53 eV for the Mo vacancy (4−), 1.92 eV for the S vacancy (2−, spin 1), 3.36 eV for the Mo vacancy (3−, spin 1/2), 5.45 eV for S on Mo (4−), 4.49 eV for S on Mo (3−, spin 1/2), 3.96 eV for S on Mo (2−), 1.99 eV for the S vacancy (−, spin 1/2), 4.21 eV for interstitial S (2−), 8.84 eV for Mo on S (4−), 5.70 eV for Mo on S (2−, spin 2), 3.87 eV for interstitial S (−, spin 1/2), 4.17 eV for S on Mo (−, spin 1/2) and 5.34 eV for Mo on S (−, spin 3/2). Where a defect costs more at a greater charge, by these energies it never takes that charge with the Fermi level in the gap. Around the S vacancy (3−, spin 1/2), its 3 nearest Mo (at first 2.40 Å away) move about 0.05 Å outwards.", "The S vacancy (2+), the S vacancy (+), interstitial Mo (5+), S on Mo (4+), S on Mo (3+) and Mo on S (4+) are left out, since each doesn't hold that charge here, and takes electrons from the valence band or from distant atoms. S on Mo (6−), S on Mo (5−) and Mo on S (3−) are left out, since each doesn't hold that charge here, and gives electrons to the conduction band or to distant atoms. Whether a defect holds a charge was tested only in PBEsol or r²SCAN, so a state that is left out might be held with the Fermi level between r²SCAN's band edge and HSE06's. Both limits lie beyond r²SCAN's own band edges, so such a state could pin the Fermi level sooner. A hole or an electron in a wide orbital that is made of a band's own states is taken to move with that band's edge from r²SCAN to HSE06. The formation energies above include that change, which is 0.55 eV for S on Mo (2+), 0.55 eV for Mo on S (3+, spin 3/2), 0.10 eV for the S vacancy (3−, spin 1/2), 0.21 eV for interstitial S (2−), 0.10 eV for interstitial S (−, spin 1/2), 0.21 eV for S on Mo (4−), 0.10 eV for Mo on S (2−, spin 2) and 0.62 eV for Mo on S (4−). Far inside a band, a charge state that wasn't calculated can form first. So may one that the defect doesn't hold at the band's edge. Such a limit can therefore be too hopeful, by up to about 1 eV.", "The remaining notes are on the crystal's structure and ground state.", "At its size, the gap in r²SCAN+rVV10 is typically 20 to 40% too narrow, by our tests, and can be under half the real one."]}, "run_times": {"this_property": ["Our DFT code, r²SCAN single point, 2 runs (3 atoms): 2 s (196 k-points) and 3 s (722 k-points) on 4 vCPUs (AMD EPYC).", "Our DFT code, r²SCAN single point with band energies, 3 runs (3 atoms): from 6 s (196 k-points, bands at 38 k-points) to 9 s (196 k-points, bands at 151 k-points) on 4 vCPUs (AMD EPYC), summing to 23 s.", "Our DFT code, HSE06 single point with band energies (3 atoms, 432 k-points, bands at 2 k-points): 18 s on 16 vCPUs (AMD EPYC).", "Our DFT code, r²SCAN DFPT Γ-point phonons, permittivity and Born charges with their ground state (3 atoms, 338 k-points, further k-points of its own for the field's response): 28 s on 4 vCPUs (AMD EPYC).", "pydefect, finite-size charge corrections, 127 runs: 2 to 4 s each on 4 vCPUs, summing to 4.5 min.", "Its runs, timed or not, include those on the perfect crystal, and any on an element, but not those behind its hull of competing phases."]}}